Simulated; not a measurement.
{"formula": "Nd3GaO6", "space_group": "Cmc2_1", "property": "phonon spectrum", "method": {"name": "harmonic phonons by finite displacements in r²SCAN", "program": "Our DFT code for the forces and phonopy 4.13 for the interpolation, with our own scripts for the force constants and sums", "known_error": "In our tests of r²SCAN on insulators without moments, the highest optical frequency at Γ, without any longitudinal shift, was typically 1.3% from the measured one (91 crystals) and the entropy at 298 K 1.2% (62), with nine in ten within about 6 and 4%, but one soft polar mode was 30% too low."}, "notes": ["The force constants are from frozen waves at 6 distinct wavevectors, on a superlattice that is at least 11 Å across.", "The LO–TO splitting is from Born charges and ε∞ found by perturbation theory in our DFT code with r²SCAN.", "The optical frequencies at Γ are without the shift of the longitudinal modes.", "The sums over the modes are given whether or not the crystal survives to each temperature, and leave out anharmonicity and thermal expansion.", "The sums also lack the part of the 4f electrons that are held in the core.", "An instability between the calculated wavevectors could be missed, as could a weak one to a uniform strain.", "The Debye temperature is that of a Debye spectrum with the same mean frequency, and can lie far from the usual one, which rests on the sound waves.", "The dispersion's lines are in the reciprocal axes of the conventional cell, and run from Γ up to the wave that doubles the primitive cell. A point with * is interpolated, which is least sure for the lowest branches, and can make a real mode imaginary. At ζ = 0 the longitudinal modes have their shift for that direction.", "Wavevectors q are in the reciprocal axes of the conventional cell. After ≡ comes the shortest equivalent one.", "Our tests of these vibrations against measurement had no crystal with a partly filled 4f shell in the core.", "The remaining notes are on the crystal's structure and ground state.", "Nd is calculated as trivalent, with its 4f electrons held in the core, so their moment and levels are left out. Its PAW file is pslibrary's, regenerated with an added f projector that was set by agreement with VASP.", "The gap in r²SCAN is usually too narrow, but the 4f levels that are left out, above all Pr's and Tb's, can really lie inside a wide gap, and make the real one narrower still."], "values": {"has_imaginary_modes": false, "highest_frequency_cm-1": 661, "optical_frequencies_at_gamma_cm-1": [70, 99, 108, 112, 112, 116, 125, 131, 134, 136, 144, 154, 160, 170, 171, 178, 189, 190, 216, 224, 226, 233, 233, 237, 274, 298, 300, 307, 312, 319, 326, 330, 333, 333, 334, 340, 354, 369, 385, 390, 401, 405, 407, 428, 473, 501, 532, 533, 545, 553, 553, 568, 587, 595, 617, 631, 652], "highest_longitudinal_frequency_at_gamma_cm-1": 658, "frequencies_at_zone_boundary_cm-1": {"q = (1/2, 1/2, 0)": [58, 64, 65, 71, 95, 107, 111, 120, 122, 127, 128, 130, 136, 137, 145, 165, 169, 172, 184, 187, 194, 208, 212, 214, 231, 246, 246, 285, 296, 309, 309, 317, 317, 324, 326, 330, 346, 352, 356, 359, 372, 383, 390, 402, 420, 427, 472, 478, 498, 528, 543, 551, 554, 568, 582, 597, 610, 615, 647, 648], "q = (1, 0, 0) ≡ (0, 1, 0)": [62, 67, 69, 88, 97, 100, 100, 110, 114, 126, 128, 133, 152, 154, 158, 159, 174, 177, 179, 185, 188, 194, 203, 203, 219, 235, 244, 283, 292, 302, 303, 313, 326, 327, 334, 338, 350, 352, 360, 366, 376, 377, 389, 397, 424, 424, 471, 479, 488, 533, 540, 560, 572, 580, 582, 586, 605, 605, 638, 661], "q = (0, 0, 1/2)": [62, 62, 78, 78, 89, 89, 101, 101, 116, 116, 127, 127, 144, 144, 164, 164, 177, 177, 190, 190, 192, 192, 227, 227, 232, 232, 270, 270, 276, 276, 298, 298, 331, 331, 343, 343, 345, 345, 380, 380, 400, 400, 418, 418, 418, 418, 489, 489, 498, 498, 528, 528, 548, 548, 569, 569, 634, 634, 647, 647], "q = (1/2, 1/2, 1/2)": [75, 75, 88, 88, 99, 99, 108, 108, 117, 117, 124, 124, 146, 146, 165, 165, 179, 179, 180, 180, 194, 194, 213, 213, 238, 238, 269, 269, 290, 290, 313, 313, 333, 333, 340, 340, 350, 350, 373, 373, 389, 389, 410, 410, 428, 428, 489, 489, 498, 498, 526, 526, 550, 550, 579, 579, 625, 625, 645, 645], "q = (1, 0, 1/2)": [75, 75, 89, 89, 101, 101, 113, 113, 114, 114, 133, 133, 157, 157, 160, 160, 172, 172, 177, 177, 198, 198, 206, 206, 227, 227, 273, 273, 286, 286, 322, 322, 326, 326, 344, 344, 345, 345, 385, 385, 389, 389, 413, 413, 418, 418, 485, 485, 499, 499, 524, 524, 568, 568, 570, 570, 620, 620, 647, 647]}, "dispersion_cm-1": {"(ζ, 0, 0)": {"ζ = 0": [0, 0, 0, 70, 99, 108, 112, 113, 116, 125, 131, 134, 136, 144, 160, 170, 171, 174, 178, 189, 190, 218, 224, 226, 233, 233, 237, 274, 300, 307, 311, 312, 326, 328, 330, 333, 334, 339, 354, 369, 385, 390, 396, 405, 407, 428, 469, 480, 501, 532, 533, 545, 553, 553, 587, 595, 617, 631, 635, 652], "ζ = 1/2*": [45, 46, 84, 92, 93, 95, 99, 113, 122, 126, 131, 134, 138, 144, 161, 161, 171, 173, 175, 180, 188, 209, 215, 221, 227, 240, 251, 286, 293, 307, 307, 317, 320, 323, 326, 339, 343, 351, 354, 370, 371, 380, 385, 398, 420, 433, 470, 480, 497, 533, 537, 548, 560, 564, 586, 594, 611, 614, 646, 650], "ζ = 1": [62, 67, 69, 88, 97, 100, 100, 110, 114, 126, 128, 133, 152, 154, 158, 159, 174, 177, 179, 185, 188, 194, 203, 203, 219, 235, 244, 283, 292, 302, 303, 313, 326, 327, 334, 338, 350, 352, 360, 366, 376, 377, 389, 397, 424, 424, 471, 479, 488, 533, 540, 560, 572, 580, 582, 586, 605, 605, 638, 661]}, "(0, ζ, 0)": {"ζ = 0": [0, 0, 0, 70, 99, 108, 113, 114, 116, 125, 131, 134, 136, 144, 154, 160, 170, 171, 189, 190, 194, 216, 224, 226, 233, 233, 237, 274, 298, 300, 312, 319, 322, 330, 333, 333, 334, 340, 354, 369, 385, 390, 396, 401, 407, 424, 473, 475, 502, 532, 533, 552, 553, 568, 587, 595, 608, 626, 631, 654], "ζ = 1/2*": [36, 41, 71, 80, 96, 102, 104, 112, 114, 123, 128, 134, 138, 149, 153, 164, 174, 178, 183, 185, 195, 203, 214, 216, 225, 233, 244, 278, 296, 303, 309, 315, 323, 328, 331, 331, 337, 349, 363, 365, 376, 385, 388, 400, 422, 424, 473, 476, 492, 531, 539, 556, 562, 572, 587, 592, 604, 618, 635, 658], "ζ = 1": [62, 67, 69, 88, 97, 100, 100, 110, 114, 126, 128, 133, 152, 154, 158, 159, 174, 177, 179, 185, 188, 194, 203, 203, 219, 235, 244, 283, 292, 302, 303, 313, 326, 327, 334, 338, 350, 352, 360, 366, 376, 377, 389, 397, 424, 424, 471, 479, 488, 533, 540, 560, 572, 580, 582, 586, 605, 605, 638, 661]}, "(0, 0, ζ)": {"ζ = 0": [0, 0, 0, 70, 99, 108, 112, 113, 116, 125, 131, 134, 136, 144, 154, 160, 171, 178, 189, 189, 191, 216, 224, 227, 233, 233, 237, 274, 298, 304, 307, 312, 319, 326, 331, 333, 334, 340, 354, 366, 369, 389, 401, 405, 407, 428, 473, 501, 509, 533, 534, 545, 553, 555, 568, 587, 617, 631, 652, 658], "ζ = 1/4*": [37, 42, 72, 89, 90, 100, 103, 104, 117, 118, 122, 128, 134, 143, 151, 163, 180, 181, 181, 195, 208, 208, 221, 224, 227, 233, 249, 273, 288, 292, 302, 308, 323, 335, 336, 336, 339, 348, 360, 377, 379, 401, 406, 407, 411, 426, 470, 496, 507, 522, 529, 542, 548, 551, 566, 580, 624, 632, 650, 654], "ζ = 1/2": [62, 62, 78, 78, 89, 89, 101, 101, 116, 116, 127, 127, 144, 144, 164, 164, 177, 177, 190, 190, 192, 192, 227, 227, 232, 232, 270, 270, 276, 276, 298, 298, 331, 331, 343, 343, 345, 345, 380, 380, 400, 400, 418, 418, 418, 418, 489, 489, 498, 498, 528, 528, 548, 548, 569, 569, 634, 634, 647, 647]}}, "density_of_states": {"bin_width_cm-1": 40, "percent_of_modes": [0, 4, 10, 10, 11, 8, 3, 7, 11, 8, 5, 2, 4, 6, 5, 4, 3]}, "mean_frequency_cm-1": 310, "mean_frequency_by_element_cm-1": {"Nd": 145, "Ga": 247, "O": 403}, "debye_temperature_of_the_mean_frequency_K": 594, "widest_gap_cm-1": 36, "branch_groups": [{"branches": 46, "range_cm-1": [0, 433], "kinetic_energy_percent": {"O": 50, "Nd": 39, "Ga": 11}}, {"branches": 14, "range_cm-1": [469, 661], "kinetic_energy_percent": {"O": 92}}], "zero_point_energy_meV_per_atom": 57.6, "vibrational_free_energy_meV_per_atom": {"50 K": 57, "100 K": 55, "200 K": 45, "298 K": 26, "600 K": -70, "1000 K": -254}, "vibrational_entropy_J_per_K_mol_atoms": {"50 K": 1.6, "100 K": 5.9, "200 K": 14.8, "298 K": 22.2, "600 K": 37.7, "1000 K": 50.0}, "isochoric_heat_capacity_J_per_K_mol_atoms": {"50 K": 3.6, "100 K": 9.2, "200 K": 16.6, "298 K": 20.2, "600 K": 23.5, "1000 K": 24.4}, "isochoric_specific_heat_at_298_K_J_per_g_K": 0.338, "mean_on_site_force_constant_N_per_m": {"Nd": 225, "Ga": 349, "O": 171}, "rms_displacement_along_one_axis_at_298_K_Å": {"Nd": 0.068, "Ga": 0.069, "O": 0.081}, "rms_displacement_along_one_axis_at_0_K_Å": {"Nd": 0.031, "Ga": 0.037, "O": 0.056}, "rms_displacement_by_axis_at_298_K_Å": {"Nd": {"a": 0.068, "b": 0.069, "c": 0.067}, "Ga": {"a": 0.076, "b": 0.069, "c": 0.061}, "O": {"a": 0.085, "b": 0.081, "c": 0.078}}}, "structure": {"cell": {"a": 9.224, "b": 11.56, "c": 5.605}, "sites": [["Nd", "4a", 0, 0.1041, 0], ["Nd", "8b", 0.1927, 0.3938, 0.0438], ["Ga", "4a", 0, 0.3081, 0.5778], ["O", "4a", 0, 0.285, 0.2524], ["O", "4a", 0, 0.4577, 0.7074], ["O", "8b", 0.1537, 0.2398, 0.7441], ["O", "8b", 0.1594, 0.0131, 0.2738]], "relaxed_in": "r²SCAN", "starting_structure": "a measured one from the Crystallography Open Database"}, "ground_state": {"method": "r²SCAN", "program": "our DFT code", "energy_above_hull_meV_per_atom": 0, "magnetic_order_without_4f_moments": "none"}, "notes_on_the_results": {"notes": ["The zone's boundary is listed only where a wave doubles the cell. The softest mode there has 82% of its kinetic energy on Nd and 10% on O. Nd moves furthest."]}, "run_times": {"this_property": ["Our DFT code, r²SCAN single point, 35 runs (20 atoms, 48 k-points): 35 to 66 s each on 4 vCPUs (AMD EPYC), summing to 32 min.", "Our DFT code, r²SCAN single point, 111 runs (40 atoms, 24 k-points): 23 to 40 s each on 16 vCPUs (AMD EPYC), summing to 58 min.", "Our DFT code, r²SCAN DFPT permittivity and Born charges with their ground state (20 atoms, 36 k-points, 96-point k-mesh for the field's response in a reduced basis): 4.3 min on 4 vCPUs (AMD EPYC 9R45).", "phonopy, phonon spectrum and thermal properties from given force constants (20 atoms): 5 s on 4 vCPUs (AMD EPYC).", "phonopy, phonon density of states from given force constants (20 atoms): 3 s on 4 vCPUs (AMD EPYC).", "phonopy, phonon dispersion from given force constants (20 atoms): 2 s on 4 vCPUs (AMD EPYC).", "Together these used 18 vCPU-hours."]}}